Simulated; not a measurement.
{"formula": "NaCuHfSe3", "space_group": "Pnma", "property": "relaxed structure and formation energy", "method": {"name": "r²SCAN", "program": "dft", "known_error": "On compounds other than oxides and halides in our tests, it missed measured formation enthalpies by 0.06 eV per atom and volumes by 1.6% on average. Its competing phases and elements may have used any of our builds. Put on one zero, their energies agreed within 0.13 meV per atom in nine of ten, but about one magnetic run in fifty ended in another state."}, "notes": ["A learned potential took the relaxation's first steps, and DFT finished it. No distortion of lower symmetry was looked for, except any that an order of spins or orbitals brings, so the crystal may be unstable against one.", "The values with spin–orbit coupling rest on a further run, with no atom moved. All the others leave it out.", "The hull is built from a list of measured and predicted phases of these elements, in the same method. Most of those were relaxed by a learned potential and then loosely by DFT, which in a few left the potential's cell as it was.", "In our tests the cohesive energies of 22 transition metals missed by 0.4 eV per atom on average, and a compound carries its elements' errors in proportion.", "A label such as Se1 counts that element's sites, in the structure's order.", "The formation energy is relative to bcc Na, fcc Cu, hcp Hf and trigonal Se.", "Our list of phases has no other structure of this formula, so none was compared.", "r²SCAN puts Cu's and Ag's filled d levels too high, so such a compound's gap is typically 0.6 to 1.1 eV too narrow, and can close."], "caution": "Some of these results are doubtful; see the notes after them.", "values": {"formation_energy_eV_per_atom": -1.23, "energy_above_hull_meV_per_atom": 0, "cohesive_energy_eV_per_atom": 4.38, "band_gap_eV": 0.59, "gap_is_direct": true, "least_direct_gap_eV": 0.59, "density_g_per_cm3": 6.24, "volume_Å3_per_atom": 22.26, "magnetic_order": "none", "formation_energy_with_spin_orbit_eV_per_atom": -1.228, "band_gap_with_spin_orbit_eV": 0.58, "least_direct_gap_with_spin_orbit_eV": 0.58, "dimensions_of_bonding": 3, "is_polar": false, "nearest_neighbours_Å": {"Cu–Se": 2.42, "Hf–Se": 2.6, "Na–Se": 3.01}, "neighbours": {"Na": "7 Se (6 at 3.01 to 3.13 and 1 at 3.52 Å) and 1 Cu at 3.47 Å [1 more Se at 4.14 Å]", "Cu": "4 Se (1 at 2.42, 2 at 2.46 and 1 at 2.53 Å), 2 Cu at 2.66 Å and 2 Hf at 3.06 Å [CuSe₄ tetrahedron, angles 102 to 116°]", "Hf": "6 Se at 2.60 to 2.78 Å and 2 Cu at 3.06 Å [HfSe₆ octahedron, angles 82 to 100°]", "Se1": "3 Hf (2 at 2.71 and 1 at 2.78 Å) and 2 Na at 3.01 Å", "Se2": "1 Cu at 2.42 Å, 2 Hf at 2.67 Å and 3 Na (2 at 3.13 and 1 at 3.52 Å)", "Se3": "3 Cu (2 at 2.46 and 1 at 2.53 Å), 1 Hf at 2.60 Å and 2 Na at 3.04 Å"}, "shortest_distances_of_other_pairs_Å": {"Na–Na": 3.83, "Hf–Hf": 3.83}, "lowest_mixture_of_other_formulas": [{"formula": "NaCuHf2Se5", "space_group": "Cmcm", "share_of_atoms": 0.5, "formation_energy_eV_per_atom": -1.343, "structure_is_from": "the Materials Project"}, {"formula": "Na2HfSe3", "space_group": "C2/m", "share_of_atoms": 0.333, "formation_energy_eV_per_atom": -1.535, "structure_is_by_analogy": true}, {"formula": "Cu3Se2", "space_group": "P-42_1m", "share_of_atoms": 0.139, "formation_energy_eV_per_atom": -0.191, "structure_is_from": "the Materials Project"}, {"formula": "Cu", "share_of_atoms": 0.028}], "energy_above_that_mixture_meV_per_atom": -20}, "measured": ["Measured at an unlisted temperature: a = 13.460 Å, b = 3.828 Å and c = 10.247 Å (Klepp and Sturmayr, Zeitschrift für Kristallographie - New Crystal Structures 212, 75, 1997; COD 8104145). The relaxed volume is 1.2% larger. In the measured cell, the relaxed fractional coordinates put every atom within 0.07 Å of its measured place.", "Measured on NaHfCuSe3 (P21/m): band gap 1.3 eV (powder, diffuse reflectance).", "Measured: volume 22.00 Å³/atom (diffraction)."], "structure": {"cell": {"a": 13.584, "b": 3.828, "c": 10.272}, "sites": [["Na", "4c", 0.2273, 0.25, 0.0441], ["Cu", "4c", 0.4928, 0.25, 0.5897], ["Hf", "4c", 0.0097, 0.25, 0.3222], ["Se", "4c", 0.1025, 0.25, 0.5636], ["Se", "4c", 0.3641, 0.25, 0.7529], ["Se", "4c", 0.3951, 0.25, 0.3803]], "relaxed_in": "r²SCAN", "before_relaxation": {"source": "a measured one from the Crystallography Open Database", "space_group": "Pnma", "cell": {"a": 13.46, "b": 3.828, "c": 10.247}, "sites": [["Na", "4c", 0.2313, 0.25, 0.04], ["Cu", "4c", 0.4913, 0.25, 0.5911], ["Hf", "4c", 0.0112, 0.25, 0.3236], ["Se", "4c", 0.1033, 0.25, 0.5644], ["Se", "4c", 0.3611, 0.25, 0.756], ["Se", "4c", 0.395, 0.25, 0.3776]]}}, "notes_on_the_results": {"notes": ["With a gap as narrow as this crystal's, r²SCAN can put the wrong valley lowest, as it does in Ge.", "Through its 7 Se, Na shares faces with 2 Na, edges with 3 Cu and 4 Hf, and corners with 4 Na, 3 Cu and 6 Hf. Through its 4 Se, Cu shares edges with 3 Na, 2 Cu and 2 Hf, and corners with 3 Na, 2 Cu (Cu–Se–Cu 102°) and 1 Hf. Through its 6 Se, Hf shares edges with 4 Na, 2 Cu and 4 Hf, and corners with 6 Na and 1 Cu.", "The relaxed crystal is itself among the listed phases, one from the Materials Project, and the Materials Project or the COD lists a sample in its space group.", "No moments survive from a start with parallel spins.", "The band gap is direct, at Γ."]}, "run_times": {"relaxation_and_ground_state": ["r²SCAN single point (24 atoms, 20 k-points, spin-polarised): 15 s on 16 vCPUs (Intel Xeon).", "r²SCAN single point, 3 runs (24 atoms): from 29 s (24 k-points) to 68 s (96 k-points) on 4 vCPUs, summing to 2.3 min.", "r²SCAN relaxation (24 atoms, 40 k-points, 6 steps): 1.9 min on 4 vCPUs (Intel Xeon Platinum 8488C).", "r²SCAN single point with band energies (24 atoms, 48 k-points, bands at 77 k-points): 18 s on 16 vCPUs (AMD EPYC).", "r²SCAN single point with band energies (24 atoms, 48 k-points, bands at 4 k-points): 29 s on 4 vCPUs (Intel Xeon 6975P-C).", "r²SCAN+SOC single point with band energies (24 atoms, 24 k-points, bands at 10 k-points): 4 s on one H100 GPU.", "Together these used 28 vCPU-minutes and 4 s of an H100."]}}